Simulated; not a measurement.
{"formula": "YPtAl3", "space_group": "P2_1/m", "property": "optical response and colour of a metal", "method": {"name": "r²SCAN", "program": "dft", "known_error": "In our tests on 21 metals, its reflectance near 633 nm missed the measured one by 4 percentage points in the median, but by 19 to 28 in copper, TiN and AuAl₂, and in an earlier test by 38 in VN."}, "notes": ["The spectrum is that of independent particles, without local fields or spin–orbit coupling. The free electrons' damping isn't calculated, but taken as 0.1 eV. The transitions between bands are smeared by 0.1 eV, and their lifetimes, which would smooth peaks and dips, are left out.", "A reflectance is a flat surface's at normal incidence, and the colour is that of its mirror reflection in daylight. They and ε are means over polarisations. The film is free-standing and has that mean ε, and the sunlight is AM1.5G. The sphere is far smaller than the wavelength, and a value for a range is a mean over photon energy.", "The lowest plasmon is taken as the first energy at which ε₁ rises through zero with an ε₂ under 2, or under 5 if that zero is sharp. The strongest peak of energy loss can lie far higher. Over 8 eV ε₁ often grazes zero, so the plasmon can be many eV wide, and another zero could have counted. Its energy hasn't been tested against measurement."], "caution": "The crystal's structure or ground state is in some doubt; see the notes after the results.", "values": {"unscreened_plasma_energy_of_free_electrons_eV": 4.51, "least_unscreened_plasma_energy_over_polarisations_eV": 3.13, "polarisation_of_plasmon_and_onset": "in the direction in which the crystal conducts best", "lowest_plasmon_eV": 15.78, "interband_onset_eV": null, "reflectance_percent": {"450 nm": 51, "550 nm": 56, "633 nm": 56, "650 nm": 56}, "permittivity_at_633_nm": {"ε1": -1.2, "ε2": 21}, "interband_ε2": {"0.5 eV": 42, "0.75 eV": 34, "1 eV": 32, "1.25 eV": 26, "1.5 eV": 23, "2 eV": 21, "3 eV": 13, "5 eV": 7.7}, "plasmonic_quality_−ε1/ε2_at_633_nm": 0.05, "colour_CIELAB": {"L*": 79, "a*": -1, "b*": 4, "C*": 5}, "sunlight_absorbed_by_an_opaque_piece_percent": 41, "daylight_through_a_10_nm_film_percent": 23, "width_of_hyperbolic_range_eV": 0.0, "absorption_of_a_small_sphere_in_water_um2_per_um3": {"400 to 700 nm": 16, "700 to 1350 nm": 5.7}, "mean_interband_ε2_from_800_to_2500_nm": 30}, "structure": {"cell": {"a": 6.788, "b": 4.168, "c": 6.865, "beta": 105.13}, "sites": [["Y", "2e", 0.1944, 0.25, 0.1729], ["Pt", "2e", 0.4515, 0.25, 0.7372], ["Al", "2e", 0.0744, 0.25, 0.646], ["Al", "2e", 0.6569, 0.25, 0.483], ["Al", "2e", 0.6698, 0.25, 0.0973]], "relaxed_in": "r²SCAN", "starting_structure": "a calculated one from the Alexandria database"}, "ground_state": {"method": "r²SCAN", "program": "dft", "energy_above_hull_meV_per_atom": 77, "magnetic_order": "none"}, "notes_on_the_results": {"notes": ["The free electrons' plasma energy is 4.51 eV (6.0 along b, 4.0 at 52° from a and 3.1 at 37° from c). The plasmon is given for light polarised in the direction in which the crystal conducts best. That polarisation's ε₁ first rises through zero at 1.68 eV, but with an ε₂ of 16 that is too damped to count as a plasmon. The lowest zero that is sharp, or has little loss, is the plasmon at 15.78 eV.", "For light polarised in the direction in which the crystal conducts best, the ε₂ of the transitions between bands is already over 1 at 0.3 eV, the lowest energy that is looked at, so no onset is given. A clear window, in which it stays under 1 just above the plasmon, is looked for only where the plasmon lies under 5 eV.", "At 633 nm, by axis, ε is −5.4 + 24i nearly perpendicular to the ab plane, −0.72 + 17i along b and 2.7 + 23i at 5° from a. Depending on the polarisation, the reflectance runs from 52 to 61%, a contrast of 9 points.", "The absorption of a small sphere of it in water has no strong, clear peak between 0.5 and 5 eV, but rises to 68 μm² per μm³ by 5 eV. The sphere's plasmon needs ε₁ near −3.5 and a small ε₂.", "From 0.55 eV to 2.09 eV, ε₁ is negative for one polarisation and positive for another. But to count as hyperbolic it has to be larger in size than ε₂ in both, and no such range is 0.05 eV wide. Within that stretch it comes nearest at 0.72 eV, where ε is −58 + 25i along b and 19 + 48i at 34° from a.", "The remaining notes are on the crystal's structure and ground state.", "Another structure of this formula, one built by analogy with a form of YNiAl₃, in space group Pnma, lies 15 meV per atom below the crystal."]}, "run_times": {"this_property": ["r²SCAN single point with independent-particle optics (10 atoms, 320 k-points, 160-point k-mesh for the optics, 115 bands, k·p interpolation between the k-points): 74 s on 4 vCPUs (AMD EPYC)."]}}